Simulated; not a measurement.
{"formula": "Y2Co3Ga9", "space_group": "Cmcm", "property": "relaxed structure and formation energy", "method": {"name": "r²SCAN", "program": "dft", "known_error": "On alloys and other crystals with few anions or none in our tests, it missed measured formation enthalpies by 0.05 eV per atom and volumes by 1.5% on average. Its competing phases and elements may have used one too. Put on one zero, their energies agreed within 0.13 meV per atom in nine of ten, but about one magnetic run in fifty ended in another state."}, "notes": ["A learned potential took the relaxation's first steps, and DFT finished it. No distortion of lower symmetry was looked for, except any that an order of spins or orbitals brings, so the crystal may be unstable against one.", "The hull is built from a list of measured and predicted phases of these elements, in the same method. Most of those were relaxed by a learned potential and then loosely by DFT, which in a few left the potential's cell as it was.", "In our tests the cohesive energies of 22 transition metals missed by 0.4 eV per atom on average, and a compound carries its elements' errors in proportion.", "The states at the Fermi level are averaged over about 0.1 eV.", "A label such as Co1 counts that element's sites, in the structure's order.", "Our list of phases has no other structure of this formula, so none was compared.", "r²SCAN puts the magnetic metals Cr, Fe and Co too low in energy beside many of their compounds, so one that has been made can seem unstable, most of all where that element is among its competing phases. In our tests, the formation energies of CoSb, Co₂P, Zr₂Co, HfCo₂, FeGe, FeSi and Cr₃Si lay about 0.1 to 0.2 eV per atom above measured ones, but those of Pt's alloys with Cr or Fe (CrPt₃, FePt, FePt₃ and Fe₃Pt) lay about as far below."], "structure": {"cell": {"a": 12.597, "b": 7.3, "c": 9.38}, "sites": [["Y", "8g", 0.1648, 0.1674, 0.25], ["Co", "4a", 0, 0, 0], ["Co", "8e", 0.3291, 0, 0], ["Ga", "4c", 0, 0.877, 0.25], ["Ga", "8f", 0, 0.3355, 0.058], ["Ga", "8g", 0.106, 0.5587, 0.25], ["Ga", "16h", 0.166, 0.1679, 0.5699]], "relaxed_in": "r²SCAN", "before_relaxation": {"source": "a calculated one from the Materials Project", "space_group": "Cmcm", "cell": {"a": 12.582, "b": 7.305, "c": 9.379}, "sites": [["Y", "8g", 0.1644, 0.1673, 0.25], ["Co", "4a", 0, 0, 0], ["Co", "8e", 0.3291, 0, 0], ["Ga", "4c", 0, 0.8767, 0.25], ["Ga", "8f", 0, 0.335, 0.0571], ["Ga", "8g", 0.1058, 0.5582, 0.25], ["Ga", "16h", 0.1662, 0.168, 0.5705]]}}, "values": {"formation_energy_eV_per_atom": -0.457, "energy_above_hull_meV_per_atom": 0, "cohesive_energy_eV_per_atom": 3.88, "band_gap_eV": 0.0, "states_at_fermi_level_per_eV_per_atom": 0.35, "unenhanced_sommerfeld_coefficient_mJ_per_K2_per_mol_of_atoms": 0.83, "density_g_per_cm3": 7.56, "volume_Å3_per_atom": 15.4, "magnetic_order": "none", "dimensions_of_bonding": 3, "is_polar": false, "nearest_neighbours_Å": {"Co–Ga": 2.48, "Y–Ga": 2.95}, "neighbours": {"Y": "11 Ga at 2.95 to 3.01 Å", "Co1 and Co2": "8 Ga at 2.48 to 2.52 Å", "Ga1 and Ga3": "2 Co at 2.51 to 2.52 Å, 6 Ga at 2.67 to 2.77 Å and 2 Y at 2.95 to 2.99 Å", "Ga2": "3 Co (1 at 2.51 and 2 at 2.52 Å), 5 Ga (1 at 2.64, 2 at 2.70 and 2 at 2.77 Å) and 2 Y at 3.01 Å", "Ga4": "3 Co (1 at 2.48 and 2 at 2.51 Å), 5 Ga at 2.70 to 2.78 Å and 3 Y (2 at 2.97 and 1 at 3.00 Å)"}, "shortest_distances_of_other_pairs_Å": {"Y–Co": 3.36}, "lowest_mixture_of_other_formulas": [{"formula": "Y4Co3Ga16", "space_group": "P4/mmm", "share_of_atoms": 0.657, "formation_energy_eV_per_atom": -0.512, "structure_is_from": "the Materials Project"}, {"formula": "CoGa", "space_group": "Pm-3m", "share_of_atoms": 0.257, "formation_energy_eV_per_atom": -0.189, "structure_is_from": "the Materials Project"}, {"formula": "YGa2", "space_group": "P6/mmm", "share_of_atoms": 0.086, "formation_energy_eV_per_atom": -0.773, "structure_is_from": "the Materials Project"}], "energy_above_that_mixture_meV_per_atom": -5}, "notes_on_the_results": {"notes": ["The formation energy is relative to hcp Y (ferromagnetic in r²SCAN, unlike the real metal; the moments lower it by about 40 meV per atom), ferromagnetic fcc Co (lower in r²SCAN than its usual form) and α-Ga.", "The relaxed crystal is itself among the listed phases, one from the Materials Project, and the Materials Project or the COD lists a sample in its space group.", "No lower state came from starting with parallel or opposed spins."]}, "run_times": {"relaxation_and_ground_state": ["The learned potential PET-OMat, first guess at the structure, which DFT may not use (28 atoms): 12 s on 4 vCPUs (AMD EPYC).", "r²SCAN single point, 10 runs: from 24 s (28 atoms, 96 k-points, light settings) to 3.7 min (56 atoms, 48 k-points, spin-polarised, light settings) on 4 vCPUs, summing to 16 min.", "r²SCAN single point (28 atoms, 96 k-points, spin-polarised, light settings): 21 s on 16 vCPUs (AMD EPYC).", "r²SCAN relaxation (28 atoms, 96 k-points, 6 steps): 4 s on one H100 GPU.", "r²SCAN single point with band energies (28 atoms, 128 k-points, bands at 106 k-points): 3.4 min on 4 vCPUs (Intel Xeon Platinum 8259CL).", "Together these used 85 vCPU-minutes and 4 s of an H100."]}}